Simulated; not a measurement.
{"formula": "RbCd(CO3)F", "space_group": "P-6c2", "property": "dielectric response", "method": {"name": "r²SCAN perturbation theory, at 0 K", "program": "dft", "known_error": "In our tests against measurements, in r²SCAN, electronic permittivities of main-group and closed-shell compounds were typically 4% too high (65 crystals), and static ones under 20 were 4% off (85, mostly measured at room temperature)."}, "notes": ["The indices and the reflectance, at normal incidence, hold well below the gap and above the vibrations, and the polarisability is by Clausius and Mossotti's relation. A single permittivity is a mean over directions, and the single index and the reflectance follow from the mean electronic permittivity. The principal indices are listed lowest first, and the birefringence is their spread.", "Tensors have x along a and y in the plane of a and b, and a Born tensor is that of the atom at its site's listed position, with a row for each direction of the field.", "The listed frequencies are harmonic, at Γ and transverse, with each degenerate set given once. Stability away from Γ wasn't calculated.", "The static permittivity is for a cell that keeps its shape, so it leaves out any part from a piezoelectric strain.", "The remaining notes are on the crystal's structure and ground state.", "The gap in r²SCAN is typically 20 to 30% too narrow, by our tests."], "values": {"static_permittivity": 6.34, "electronic_permittivity": 2.56, "ionic_permittivity": 3.78, "refractive_index": 1.6, "principal_refractive_indices": [1.516, 1.639, 1.639], "birefringence": 0.123, "reflectance_below_the_gap": 0.053, "electronic_polarisability_Å3_per_formula_unit": 8.73, "static_permittivity_tensor": [[6.84, 0, 0], [0, 6.84, 0], [0, 0, 5.33]], "electronic_permittivity_tensor": [[2.68, 0, 0], [0, 2.68, 0], [0, 0, 2.3]], "born_charges_e": [{"site": "Rb", "mean": 1.25, "tensor": [[1.19, 0, 0], [0, 1.19, 0], [0, 0, 1.36]]}, {"site": "Cd", "mean": 2.38, "tensor": [[2.4, 0.17, 0], [-0.17, 2.4, 0], [0, 0, 2.35]]}, {"site": "C", "mean": 2.13, "tensor": [[3.1, -0.62, 0], [0.62, 3.1, 0], [0, 0, 0.18]]}, {"site": "O", "mean": -1.51, "tensor": [[-1.65, -0.39, 0], [-0.73, -2.16, 0], [0, 0, -0.7]]}, {"site": "F", "mean": -1.24, "tensor": [[-0.96, 0, 0], [0, -0.96, 0], [0, 0, -1.79]]}], "infrared_active_frequencies_cm-1": [65, 96, 106, 137, 164, 224, 225, 338, 728, 728, 838, 1433, 1436], "permittivity_that_each_adds": [0.0, 0.37, 0.0, 1.17, 0.78, 0.01, 0.99, 0.22, 0.0, 0.01, 0.01, 0.0, 0.21], "other_optical_frequencies_cm-1": [68, 113, 121, 139, 177, 191, 212, 247, 281, 388, 845, 1087, 1087], "highest_polar_longitudinal_frequency_cm-1": 1522}, "measured": ["Measured on RbCdCO3F (P-6m2): highest zone-centre phonon 1442 cm⁻¹ (powder, FTIR absorption in KBr)."], "structure": {"cell": {"a": 5.215, "c": 9.093}, "sites": [["Rb", "2a", 0, 0, 0], ["Cd", "2d", "1/3", "2/3", 0.25], ["C", "2f", "2/3", "1/3", 0.25], ["O", "6k", 0.3952, 0.1231, 0.25], ["F", "2c", "1/3", "2/3", 0]], "relaxed_in": "r²SCAN", "starting_structure": "a measured one from the Crystallography Open Database"}, "ground_state": {"method": "r²SCAN", "program": "dft", "energy_above_hull_meV_per_atom": 0, "magnetic_order": "none"}, "notes_on_the_results": {"notes": ["Of the 3.78 that the ions add to the mean permittivity, 1.17 comes from the vibration at 137 cm⁻¹ (kinetic energy 92% F), 0.99 from that at 225 cm⁻¹ (57% O, 28% Cd and 14% C) and 0.78 from that at 164 cm⁻¹ (57% O, 19% Rb and 15% C). The lowest vibration that adds 0.1 or more is at 96 cm⁻¹ (68% Rb and 25% Cd), and adds 0.37. The polar vibrations' mean frequency, weighted by what each adds and taken over inverse squares, is 156 cm⁻¹.", "The lowest optical vibration's kinetic energy is 71% Cd and 23% O, and the highest one's 73% C and 27% O."]}, "run_times": {"this_property": ["r²SCAN DFPT Γ-point phonons, permittivity and Born charges with their ground state (14 atoms, 75 k-points, further k-points of its own for the field's response): 35 s on 16 vCPUs (AMD EPYC)."]}}